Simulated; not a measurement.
{"formula": "La2TiP2N6", "space_group": "R-3m", "property": "elastic stiffness", "method": {"name": "r²SCAN, from the stresses under small strains with the atoms relaxed, at 0 K", "program": "dft", "known_error": "In our tests of r²SCAN on semiconductors and insulators without moments, the bulk modulus was typically 6% from the measured one (167 crystals), and the shear modulus 4%, mostly too high (57)."}, "notes": ["The remaining notes are on the crystal's structure and ground state.", "The gap in r²SCAN is typically 20 to 30% too narrow, by our tests."], "caution": "Some of these results are doubtful; see the notes after them.", "structure": {"cell": {"a": 5.511, "c": 15.891}, "sites": [["La", "6c", 0, 0, 0.2294], ["Ti", "3a", 0, 0, 0], ["P", "6c", 0, 0, 0.4345], ["N", "18h", 0.1645, 0.8355, 0.5885]], "relaxed_in": "r²SCAN", "starting_structure": "a calculated one from the Alexandria database"}, "values": {"bulk_modulus_GPa": null, "shear_modulus_GPa": null, "young_modulus_GPa": null, "poisson_ratio": null, "elastically_stable": null, "elastic_constants_GPa": null, "density_g_per_cm3": 5.62}, "ground_state": {"method": "r²SCAN", "program": "dft", "energy_above_hull_meV_per_atom": 80, "magnetic_order": "none"}, "notes_on_the_results": {"notes": ["A strain of about 1% moves atoms by up to 0.57 Å, and that cell ends about 54 meV per atom below the relaxed crystal. So the crystal is unstable, or only a small barrier keeps it from a lower structure, and there are no reliable elastic constants. Atoms of the site N move furthest, one of them roughly along [1−1−1], under the strain ε₃ = +1%, ε₄ = +0.8%, ε₅ = −1.3% (x along a and y in the plane of a and b).", "A linear fit to the stresses all the same gives, in GPa, C₁₁ = 368, C₁₂ = 69.3, C₁₃ = 95.7, C₃₃ = 416, C₄₄ = −149, C₁₄ = −73.2 (atoms relaxed under strains of about 1%, x along a and y in the plane of a and b). By those the crystal would be mechanically unstable, but such a fit can't show that it is. These numbers may be far off, and don't count as results.", "That fit includes the lower structure's stress, so its numbers aren't this crystal's."]}, "run_times": {"this_property": ["r²SCAN relaxation in a fixed cell for the elastic constants, 4 runs (11 atoms, 162 k-points): from 24 s to 37 s (both of those: 9 steps) on 16 vCPUs (Intel Xeon), summing to 2.1 min."]}}